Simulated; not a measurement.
{"formula": "MgGa2Al2", "space_group": "C2/c", "property": "orbital make-up of the electronic states", "method": {"name": "r²SCAN, with Löwdin's projections of the states", "program": "our DFT code", "known_error": "In our tests on 61 crystals, our DFT code and VASP agreed within 0.05 eV on a centre and 1 point on a share nine times in ten, but another choice of orbitals often changes a share by 10 to 60% of itself, and typically moves a centre by 0.1 eV, or by 0.3 for an early metal's d and 0.7 for a metal's p."}, "notes": ["Our DFT code projects the states on free atoms' orbitals, made orthogonal by Löwdin's method, and our own script averages over energy, so counts and shares are approximate.", "A shell's centre is the mean energy of the middle 80% of its filled states, over all its element's atoms, and its marks are the means around their 10% and 90% points. Its count includes its share of the bonds, so a formally empty shell has one too.", "Energies are from the Fermi level, and states are counted down to −17 eV. A shell may have gaps between its marks, so its centre is a mean and needn't be a level. Weight in a distant band can pull a mark far out, and the centre too.", "Densities of states are of both spins, and are converged to about 5%, except beside narrow peaks and in dips. Those at the Fermi level are averaged over about 0.1 eV, so beside a steep edge they take in its tail.", "The rest of the states lies in shells that aren't named, such as most elements' outer s, or in no orbital, as between the atoms. Most metals' empty p shells aren't projected on, so their neighbours' counts and shares take in part of that weight."], "caution": "The crystal's structure or ground state is in some doubt; see the notes after the results.", "values": {"filled_shells": {"Ga 4s": {"electrons_per_atom": 1.3, "centre_eV": -5.76, "lower_mark_eV": -10.0, "upper_mark_eV": -1.1}, "Ga 4p": {"electrons_per_atom": 2.3, "centre_eV": -3.79, "lower_mark_eV": -8.4, "upper_mark_eV": -0.7}, "Al 3p": {"electrons_per_atom": 2.1, "centre_eV": -4.37, "lower_mark_eV": -8.9, "upper_mark_eV": -0.8}}, "states_at_the_fermi_level_per_eV_per_atom": 0.35, "mean_states_per_eV_per_atom_in_ranges_from_the_fermi_level": {"−1.5 to 0 eV": 0.35, "−0.3 to 0 eV": 0.34, "0 to 0.3 eV": 0.35, "0 to 1.5 eV": 0.39}, "shares_at_the_fermi_level_percent": {"Ga 4p": 33, "Al 3p": 29, "Ga 4s": 12, "the rest": 26}, "states_at_the_fermi_level_per_eV_per_atom_of_its_element": {"Ga 4s": 0.11, "Ga 4p": 0.29, "Al 3p": 0.26}}, "structure": {"cell": {"a": 7.459, "b": 12.714, "c": 4.93, "beta": 130.6}, "sites": [["Mg", "4e", 0, 0.15, 0.25], ["Ga", "4e", 0, 0.3768, 0.25], ["Ga", "4e", 0, 0.7385, 0.25], ["Al", "8f", 0.2431, 0.058, 0.9918]], "relaxed_in": "r²SCAN", "starting_structure": "a calculated one from the Alexandria database"}, "ground_state": {"method": "r²SCAN", "program": "our DFT code", "energy_above_hull_meV_per_atom": 123, "magnetic_order": "none"}, "notes_on_the_results": {"notes": ["Within 1.5 eV of the Fermi level the density of states, per eV and atom and averaged over about 0.1 eV, is highest (0.42) at +0.95 eV. Within 1.5 eV of the Fermi level it is lowest (0.33) at −0.25 eV.", "The remaining notes are on the crystal's structure and ground state.", "Another structure of this formula, one built by analogy with a form of CaGa₂Al₂, in space group I4/mmm, lies 65 meV per atom below the crystal."]}, "run_times": {"this_property": ["Our DFT code, r²SCAN single point with density of states (10 atoms, 8×8×8 k-mesh, 14×14×14 k-mesh for the density of states): 58 s on 16 vCPUs (Intel Xeon)."]}}